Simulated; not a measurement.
{"material": "amorphous Al₆₅Si₂₂B₁₃ oxynitride with 5% N", "family": "silicate glasses and oxynitrides", "design": {"base": "Al", "second": "B", "second_percent": 13, "third": "Si", "third_percent": 22, "fourth": null, "fourth_percent": 0, "nitrogen": 5}, "nominal_atomic_percent": {"Al": 25.28, "B": 5.06, "N": 3.06, "O": 58.05, "Si": 8.56}, "method": "One cell of this glass, which learned potentials quenched from the melt and DFT then relaxed. One cell's values scatter about the glass's. Springs kept the hot anions from pairing. So fast a quench leaves more disorder than a real glass has, and the composition may really crystallise or unmix. VASP then calculated the cells in r²SCAN+rVV10 at one k-point, without spin. A cell counts as relaxed if no force is over 0.15 eV/Å. A learned potential proposes how the ions follow a strain or a field, and directions in which it slides are pinned. That can leave one cell's modulus a fifth too high. The moduli are Voigt's averages, an upper bound. Neighbours are counted within 1.32 times the cation's usual distance to its three nearest anions, and their means are over the cations. The mean bond length averages each kind of bond's median. The formation energy is from the elements' crystals and molecules, whose runs had their own cutoff and k-meshes, with no correction. The electrons' responses are plain r²SCAN's. The spectrum is of independent electrons on a finer mesh, with the empty bands raised by HSE06's shift. Tauc's line is fitted where α is 30,000 to 200,000 per cm, and no gap is given where it ends well below the cells' lowest transitions. The index is at 633 nm, from ε∞ in a finite field, with that spectrum's dispersion.", "check_against_measurements": {"summary": "Against measurements on dense films and bulk glasses of oxides and oxynitrides, this method's mean error, and its root-mean-square error in a change, were: density 1% low and 5% (45 cases); Young's modulus 18% low and 21% (29 cases); index 1% high and 3% (34 cases); dielectric constant κ 3% low and 37% (76 cases); Tauc gap 13% low and 23% (31 cases, and 1 with no value). Over amorphous materials of all sorts, they were 1% high and 2% for 50 bond lengths, and 1% high and 13% for 53 coordination numbers. No formation energy or thermal conductivity was compared.", "properties": {"density": {"bar": "met", "least_change_taken_as_resolved": "12%"}, "Young's modulus": {"bar": "missed, with an error in a change of 21% (23% among films), against a bar of 11% and 64% for predicting no change", "least_change_taken_as_resolved": "26%"}, "refractive index": {"bar": "missed, with an error in a change of 4.1% among films, against a bar of 3.5% and 19% for predicting no change", "least_change_taken_as_resolved": "7%"}, "dielectric constant κ": {"bar": "missed, with an error in a change of 37% (45% among films), against a bar of 15% and 90% for predicting no change", "least_change_taken_as_resolved": "45%"}, "Tauc gap": {"bar": "missed, with an error in a change of 23%, against a bar of 9% and 39% for predicting no change", "least_change_taken_as_resolved": "26%"}, "mean bond length": {"bar": "missed, with an error in a change of 2.7% among films, against a bar of 2% and 22% for predicting no change", "least_change_taken_as_resolved": "4%"}, "mean coordination number": {"bar": "missed, with an error in a change of 13% (15% among films), against a bar of 10% and 69% for predicting no change", "least_change_taken_as_resolved": "17%"}}}, "atoms_in_the_cell": {"Al": 25, "B": 6, "N": 3, "O": 58, "Si": 8}, "density_g_per_cm3": 2.812, "youngs_modulus_gpa": 116.767, "mean_coordination": 4.205, "mean_bond_length_angstrom": 1.73, "formation_energy_ev_per_atom": -2.923, "static_dielectric_constant": 6.766, "refractive_index": 1.632, "tauc_gap_ev": 5.851, "bulk_modulus_gpa": 80.722, "shear_modulus_gpa": 46.376, "electronic_dielectric_constant": 2.625, "hse06_gap_between_levels_at_gamma_ev": 4.761, "failures": [], "structure_from_the_learned_potential": {"cubic_cell_side_angstrom": 10.482, "positions_angstrom": {"Al": [[7.736, 9.092, 8.471], [0.145, 1.22, 5.364], [7.172, 8.83, 5.045], [2.822, 3.927, 10.008], [3.275, 2.396, 4.377], [6.133, 1.583, 2.638], [1.25, 4.111, 6.167], [8.438, 1.927, 8.727], [4.117, 10.416, 2.545], [7.429, 6.181, 1.958], [1.39, 6.81, 5.393], [6.164, 8.909, 1.002], [1.11, 1.239, 2.542], [8.878, 6.706, 6.645], [9.922, 4.718, 8.686], [8.933, 8.172, 2.799], [9.71, 9.158, 6.053], [6.697, 3.675, 0.214], [9.77, 5.047, 3.804], [6.252, 0.747, 9.34], [2.417, 5.948, 8.231], [4.703, 4.439, 2.34], [2.151, 4.305, 2.323], [3.247, 6.877, 0.848], [8.718, 3.54, 6.119]], "B": [[10.381, 4.005, 1.062], [8.932, 2.16, 3.442], [0.562, 8.197, 1.075], [5.556, 6.585, 3.957], [2.483, 0.123, 0.196], [2.088, 0.159, 6.084]], "N": [[4.908, 7.625, 0.332], [1.941, 8.07, 1.37], [7.454, 0.515, 7.929]], "O": [[4.277, 3.927, 4.007], [0.942, 4.777, 7.774], [10.26, 8.854, 1.981], [2.359, 10.262, 9.366], [10.143, 1.356, 3.613], [3.272, 5.705, 2.279], [9.91, 1.297, 9.322], [3.367, 3.608, 1.15], [7.488, 7.962, 1.734], [10.14, 4.527, 10.366], [3.591, 0.239, 0.882], [6.523, 10.385, 5.399], [10.357, 7.471, 6.026], [6.399, 7.576, 4.235], [9.093, 0.434, 5.968], [2.688, 5.923, 6.316], [4.504, 6.297, 4.742], [0.789, 5.214, 4.761], [5.906, 5.762, 2.844], [2.119, 10.351, 3.059], [9.424, 6.403, 8.342], [9.587, 8.957, 8.257], [7.825, 1.57, 3.034], [10.446, 2.86, 6.019], [6.878, 9.742, 10.059], [5.842, 3.133, 1.722], [1.646, 2.712, 9.66], [10.406, 7.688, 10.436], [7.218, 2.117, 10.025], [2.873, 3.58, 5.742], [4.528, 1.372, 3.553], [1.239, 0.646, 0.765], [5.869, 10.405, 1.992], [8.797, 3.529, 7.988], [6.773, 7.598, 8.688], [4.636, 0.989, 8.807], [7.646, 4.95, 0.823], [9.0, 3.464, 3.868], [3.119, 10.334, 6.861], [7.976, 8.278, 6.564], [1.718, 7.925, 4.177], [3.443, 4.141, 8.386], [1.452, 7.452, 8.25], [4.441, 6.373, 8.36], [1.992, 2.701, 3.132], [10.413, 2.593, 1.199], [2.072, 1.27, 5.272], [8.892, 6.359, 3.036], [2.509, 5.71, 10.095], [7.419, 2.414, 5.93], [0.824, 10.083, 6.05], [8.729, 5.246, 5.719], [3.969, 8.728, 2.978], [4.525, 8.896, 8.394], [5.901, 4.288, 9.26], [5.178, 4.606, 6.558], [8.799, 8.961, 4.333], [0.393, 4.705, 2.159]], "Si": [[5.228, 7.629, 9.149], [3.972, 4.91, 5.456], [4.91, 4.781, 8.143], [2.342, 8.678, 2.929], [0.524, 1.821, 10.3], [10.465, 7.699, 8.838], [7.492, 0.848, 6.261], [3.678, 10.249, 8.382]]}}, "structure_relaxed_by_dft": {"cubic_cell_side_angstrom": 10.452, "positions_angstrom": {"Al": [[7.705, 9.066, 8.438], [0.145, 1.22, 5.356], [7.14, 8.824, 5.017], [2.805, 3.917, 9.986], [3.269, 2.385, 4.372], [6.117, 1.576, 2.63], [1.255, 4.094, 6.165], [8.409, 1.915, 8.697], [4.102, 10.388, 2.549], [7.423, 6.168, 1.951], [1.377, 6.791, 5.399], [6.141, 8.878, 1.004], [1.103, 1.231, 2.535], [8.818, 6.693, 6.626], [9.892, 4.709, 8.668], [8.91, 8.168, 2.786], [9.669, 9.139, 6.038], [6.696, 3.66, 0.226], [9.729, 5.043, 3.818], [6.219, 0.745, 9.318], [2.426, 5.937, 8.208], [4.687, 4.433, 2.325], [2.14, 4.305, 2.352], [3.237, 6.855, 0.849], [8.688, 3.532, 6.092]], "B": [[10.337, 3.996, 1.075], [8.912, 2.152, 3.423], [0.565, 8.192, 1.066], [5.538, 6.576, 3.935], [2.486, 0.113, 0.195], [2.083, 0.136, 6.052]], "N": [[4.899, 7.589, 0.331], [1.94, 8.052, 1.372], [7.412, 0.513, 7.901]], "O": [[4.25, 3.927, 3.988], [0.947, 4.764, 7.767], [10.228, 8.863, 1.964], [2.359, 10.2, 9.337], [10.117, 1.344, 3.608], [3.257, 5.704, 2.283], [9.867, 1.272, 9.309], [3.356, 3.612, 1.156], [7.477, 7.941, 1.715], [10.129, 4.511, 10.338], [3.599, 0.233, 0.877], [6.487, 10.379, 5.353], [10.301, 7.445, 6.006], [6.381, 7.571, 4.202], [9.057, 0.45, 5.954], [2.684, 5.9, 6.302], [4.499, 6.286, 4.739], [0.792, 5.192, 4.758], [5.89, 5.75, 2.819], [2.128, 10.32, 3.051], [9.393, 6.389, 8.313], [9.56, 8.945, 8.208], [7.807, 1.566, 3.001], [10.416, 2.856, 6.01], [6.838, 9.701, 10.019], [5.823, 3.125, 1.719], [1.643, 2.691, 9.635], [10.384, 7.68, 10.392], [7.195, 2.106, 10.0], [2.874, 3.557, 5.743], [4.524, 1.372, 3.552], [1.246, 0.638, 0.767], [5.856, 10.371, 1.991], [8.768, 3.521, 7.966], [6.777, 7.546, 8.661], [4.609, 0.995, 8.76], [7.672, 4.912, 0.845], [8.978, 3.453, 3.867], [3.114, 10.259, 6.82], [7.929, 8.27, 6.541], [1.708, 7.901, 4.179], [3.442, 4.12, 8.37], [1.456, 7.439, 8.201], [4.427, 6.35, 8.325], [1.986, 2.688, 3.124], [10.375, 2.577, 1.21], [2.067, 1.261, 5.255], [8.875, 6.361, 3.036], [2.505, 5.701, 10.062], [7.374, 2.428, 5.908], [0.811, 10.044, 6.02], [8.693, 5.237, 5.689], [3.971, 8.697, 2.99], [4.539, 8.866, 8.358], [5.907, 4.297, 9.25], [5.185, 4.581, 6.538], [8.776, 8.955, 4.322], [0.384, 4.693, 2.175]], "Si": [[5.228, 7.592, 9.123], [3.968, 4.894, 5.443], [4.91, 4.757, 8.122], [2.342, 8.645, 2.931], [0.515, 1.806, 10.279], [10.437, 7.687, 8.796], [7.451, 0.861, 6.236], [3.67, 10.206, 8.341]]}}, "run_times": ["melt and quench on the learned potential PET-MAD-S 1.6 (with VASP's single points, to correct its pressure), 6 runs (100 to 103 atoms): 5,760 to 5,986 s each on 4 vCPUs (AMD EPYC).", "r²SCAN+rVV10 relaxation in VASP, 6 runs (100 to 103 atoms): 200 to 579 s each on 16 vCPUs (AMD EPYC, Intel Xeon).", "r²SCAN response to a field in VASP, 4 runs (100 to 103 atoms): 653 to 1,139 s each on 16 vCPUs (AMD EPYC).", "r²SCAN+rVV10 force constants in VASP, 4 runs (100 to 103 atoms): 442 to 637 s each on 16 vCPUs (AMD EPYC).", "r²SCAN+rVV10 elastic constants in VASP, 6 runs (100 to 103 atoms): 553 to 1,034 s each on 16 vCPUs (AMD EPYC, Intel Xeon).", "HSE06 levels in VASP, 4 runs (100 to 103 atoms): 112 to 121 s each on 16 vCPUs (AMD EPYC, Intel Xeon).", "r²SCAN optical spectrum in VASP, 4 runs (100 to 103 atoms): 428 to 472 s each on 16 vCPUs (AMD EPYC, Intel Xeon)."]}